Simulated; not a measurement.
{"fragment": "F", "formula": "F", "covered_by": "F*, 8 in the cell, or 5.1 a nm²", "face": "PtSi(011)", "about": "Part of a network of reactions for the thermal atomic layer deposition of PtSi on itself. The slab was cut from the crystal at rev-vdW-DF2's lattice (a = 5.657, b = 3.626, c = 5.967 Å), and is 8.2 Å thick, with its lowest 50% of atoms held and Si outermost. In rev-vdW-DF2 it had the lowest surface energy of 37 endings of 9 low-index faces that aren't polar, each in its smallest cell, at chemical potentials midway between those of the film's equilibria with its two neighbouring solids. In rev-vdW-DF2's tests of this slab with Cl, CO and an adatom, a finer k-mesh than the energies' moved an energy of adsorption by up to 0.02 eV (1.4%), and more held layers by 0.11 eV (9.7%), where the percentages are of those energies' mean size.", "method": "Plane-wave PAW DFT in our DFT code. rev-vdW-DF2 made the structures and vibrations, from starts that learned potentials proposed, and r²SCAN+rVV10, optB88-vdW and RPBE are single points on those structures. optB88-vdW is close kin to rev-vdW-DF2, so their agreement shows little. RPBE has no dispersion, so it binds large fragments too weakly, to the slab and to each other. A star marks what is adsorbed. Energies are electronic, with no zero-point energy unless they say so. PET-MAD ran with D3 dispersion. The slab is Pt48Si48, with its lowest 48 atoms held, in a cell of 1.58 nm² by 22.5 Å, with a dipole correction. Its k-mesh is 2×2 shifted for structures and 2×2 shifted for energies, which are extrapolated from a Gaussian smearing of 0.2 eV. Each energy had a search for lower electronic states. rev-vdW-DF2's also tested for a magnet, and the other methods have spin only where it found one. In a bond or a structure the slab's atoms are marked (s) and the layer's (l), and z is from the slab's highest atom under the layer alone. Atoms count as bonded within 1.22 times the sum of their covalent radii plus 0.1 Å, and hollows of different stacking aren't told apart. Wavenumbers are with the slab held still, so by the reduced mass the stretch of a bond to one of its atoms is too low, by up to about half where that atom is much the lighter. The layer is held still too, so the stretch of a heavy atom's bond to one of its light atoms can be several times too low. The layer's copies are spectators, and whatever the equation names is added to them. Every structure has that same count, which stay whole on the slab but are arranged anew, and its energy is taken against the layer alone, as its own search arranged it, which needn't be the lowest way. What is added can squeeze the spectators into the rest of a small cell, which can cost more than on a wide face at this coverage. Only a metal atom that is added, bare or in a complex, may bond to spectators, and not if one of its ligands is their like. Any other bond to one counts as another species, and so as another step. Whether such a layer would form, or last at a process's temperature, isn't tested here.", "the_layer_alone_in_rev-vdW-DF2": {"copies_by_their_bonds": {"F to 1 Si": 8}}, "known_errors": ["Against 9 binding energies of H, O and small molecules on Ru, Rh and Ir, derived from measurements, the mean absolute error was 0.33 eV (29% of the mean size) in rev-vdW-DF2, 0.49 (43%) in r²SCAN+rVV10, 0.33 (29%) in optB88-vdW and 0.29 (25%) in RPBE. In rev-vdW-DF2, all of them were too strong. RPBE's error is mostly that of NH₃ and two alkanes, which it binds too weakly or not at all. In rev-vdW-DF2, 7 differences between them of over 0.2 eV (0.61 on average) were 25% off, and 100% had the right sign. So rev-vdW-DF2 missed our pass mark (0.2 eV and 25%, with differences under 50% off and 85% right in sign). Trends between faces are barely tested. No measured case had a halogen, a precursor or a large ligand, or was on Mo or a compound.", "That check is of clean faces. Among spectators only two values were checked, water's binding among O on Ru and CO's barrier to burning among O on Rh (with 0.44 of a layer, against the measured 0.5), and the mean absolute error was 0.18 eV (20% of the mean size) in rev-vdW-DF2, 0.33 (37%) in r²SCAN+rVV10, 0.18 (21%) in optB88-vdW and 0.27 (30%) in RPBE. These are too few for a pass.", "A lower arrangement may exist. A fragment that is no step's reactant has seldom had such a start.", "Of 161 random states and tops on covered faces, a search twice as long from another seed found one lower by over 0.1 eV for 29 (18%), by 1.12 eV at most, and only a higher one for 25. It found one for 1 of the 2 that had none.", "In 14 random cases with no spin in the narrower cells, VASP's r²SCAN+rVV10 gave the saddles' heights over their two ends within 0.008 eV of this program's on average (1.0% of their mean size), and 0.04 eV at worst."], "search": "The learned potential PET-MAD relaxed 60 starts, and then 32 changes to the lowest. Some were set aside, as one of the slab's atoms left its site (24 starts). Another learned potential relaxed the lowest again. DFT relaxed 4 of the proposed structures.", "reaction": "F(g) → F*", "its_energy_eV": {"covered": {"rev-vdW-DF2": -4.71, "r²SCAN+rVV10": -4.62, "optB88-vdW": -4.79, "RPBE": -4.2, "range": "0.59 eV, 13% of their mean size (0.17 eV without RPBE)", "signs": "agree"}, "clean": {"rev-vdW-DF2": -5.69, "r²SCAN+rVV10": -5.71, "optB88-vdW": -5.66, "RPBE": -5.3}}, "rise_from_the_clean_face_eV": {"rev-vdW-DF2": 0.98, "r²SCAN+rVV10": 1.08, "optB88-vdW": 0.87, "RPBE": 1.1, "range": "0.23 eV, 23% of their mean size (0.21 eV without RPBE)", "signs": "agree"}, "in_rev-vdW-DF2": {"bonded": "F to 1 Si", "bonded_on_the_clean_face": "F to 1 Si", "bonds_to_the_slab_Å": {"F1–Si(s)": [1.59]}, "bader_charge_e": -0.84, "work_function_eV": {"the_layer_alone": 6.17, "with_it": 6.22}, "to_the_nearest_spectators_Å": ["F1–F(l) 2.52", "F1–F(l) 2.98", "F1–F(l) 3.47"], "structure_Å": "F1 0.00 0.00 2.01; Si(s) 1.05 -0.36 0.86; F(l) 2.19 -1.17 1.62; F(l) -2.30 1.85 1.57; F(l) -0.35 -3.42 1.54"}, "notes_on_the_results": {"doubts": ["F*, with the layer, moves an atom of the slab by about 1.75 Å, so it doesn't simply lie on the face as that was cut."]}, "run_times": ["a search for a fragment's layers with the learned potential PET-MAD (120 atoms): 4,439 s on 16 vCPUs (AMD EPYC).", "anneals by molecular dynamics, and relaxations with a learned potential, and not DFT, 2 runs (104 to 105 atoms): 102 to 103 s each on one shared H100.", "relaxations with a learned potential, and not DFT, 3 runs (104 to 105 atoms): 1 s each on one shared H100.", "rev-vdW-DF2 relaxation of a slab in our DFT code, 9 runs (104 to 105 atoms): 72 to 180 s each on 16 vCPUs (AMD EPYC, Intel Xeon).", "rev-vdW-DF2 single point on a slab in our DFT code, with a search for lower electronic states, 5 runs (104 to 105 atoms): 64 to 875 s each on 16 vCPUs (AMD EPYC, Intel Xeon).", "a search for a fragment's poses with the learned potential PET-MAD (97 atoms): 52 s on 16 vCPUs (AMD EPYC).", "a search for a fragment's poses among spectators with the learned potential PET-MAD (105 atoms): 297 s on 16 vCPUs (AMD EPYC).", "r²SCAN+rVV10 single point on a slab in our DFT code, with a search for lower electronic states, 2 runs (104 to 105 atoms): 207 to 435 s each on 16 vCPUs (Intel Xeon).", "optB88-vdW single point on a slab in our DFT code, with a search for lower electronic states, 2 runs (104 to 105 atoms): 68 to 146 s each on 16 vCPUs (Intel Xeon).", "RPBE single point on a slab in our DFT code, with a search for lower electronic states, 2 runs (104 to 105 atoms): 44 to 77 s each on 16 vCPUs (AMD EPYC, Intel Xeon).", "rev-vdW-DF2 force constants of an adsorbate by finite differences in our DFT code (105 atoms): 145 s on 16 vCPUs (AMD EPYC)."]}